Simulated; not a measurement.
{"step": "AlCl3* → AlCl2* + Cl*", "covered_by": "acac*, 4 in the cell, or 2.2 a nm²", "abbreviations": {"acac": "acetylacetonate, C5H7O2"}, "face": "θ-CuAl₂(001)", "about": "Part of a network of reactions for the thermal atomic layer deposition of CuAl2 on itself. The slab was cut from the crystal at rev-vdW-DF2's lattice (a = 6.044, c = 4.870 Å), and is 7.1 Å thick, with its lowest 55% of atoms held and Al outermost. In rev-vdW-DF2 it had the lowest surface energy of 29 endings of 9 low-index faces that aren't polar, each in its smallest cell, at chemical potentials midway between those of the film's equilibria with its two neighbouring solids. In rev-vdW-DF2's tests of this slab with Cl, CO and an adatom, a finer k-mesh than the energies' moved an energy of adsorption by up to 0.07 eV (5.8%), a wider cell (where the site was the same) by 0.02 eV (1.8%), and more held layers by 0.10 eV (8.0%), where the percentages are of those energies' mean size. The film is taken to be this form of the crystal, though it may grow in another, or be amorphous.", "method": "Plane-wave PAW DFT in our DFT code. rev-vdW-DF2 made the structures and vibrations, from starts that learned potentials proposed, and r²SCAN+rVV10, optB88-vdW and RPBE are single points on those structures. optB88-vdW is close kin to rev-vdW-DF2, so their agreement shows little. RPBE has no dispersion, so it binds large fragments too weakly, to the slab and to each other. A star marks what is adsorbed. Energies are electronic, with no zero-point energy unless they say so. PET-MAD ran with D3 dispersion. The slab is Al80Cu30, with its lowest 60 atoms held, in a cell of 1.83 nm² by 25 Å, with a dipole correction. Its k-mesh is 2×2 shifted for structures and 3×3 for energies, which are extrapolated from a Gaussian smearing of 0.2 eV. Each energy had a search for lower electronic states. rev-vdW-DF2's also tested for a magnet, and the other methods have spin only where it found one. In a bond or a structure the slab's atoms are marked (s) and the layer's (l), and z is from the slab's highest atom under the layer alone. Atoms count as bonded within 1.22 times the sum of their covalent radii plus 0.1 Å, and hollows of different stacking aren't told apart. Wavenumbers are with the slab held still, so by the reduced mass the stretch of a bond to one of its atoms is too low, by up to about half where that atom is much the lighter. The layer is held still too, so the stretch of a heavy atom's bond to one of its light atoms can be several times too low. The layer's copies are spectators, and whatever the equation names is added to them. Every structure has that same count, which stay whole on the slab but are arranged anew, and its energy is taken against the layer alone, as its own search arranged it, which needn't be the lowest way. What is added can squeeze the spectators into the rest of a small cell, which can cost more than on a wide face at this coverage. Only a metal atom that is added, bare or in a complex, may bond to spectators, and not if one of its ligands is their like. Any other bond to one counts as another species, and so as another step. Whether such a layer would form, or last at a process's temperature, isn't tested here. Each reactant and product is at its lowest found, in a cell of its own with the whole layer. But AlCl3* was sought by landing the free molecule, so a lower form may lie behind a barrier. A path may pass through such a form, and the values still count from the given one.", "the_layer_alone_in_rev-vdW-DF2": {"copies_by_their_bonds": {"C to 1 Al; O to 1 Al; O to 2 Al": 4}}, "search": "The learned potential PET-MAD began 18 scans and 40 guesses with the bonds half made, tried tops in 64 further arrangements of the spectators, and refined the lowest. DFT tried 2 of its lowest paths, and a lower one may exist. Moves between sites, of the spectators too, are taken to be faster than the step.", "known_errors": ["Against 15 barriers of small molecules on Ru, Rh, Ir and NiAl, derived from measurements (three are those of functionals that match molecular beams, one of them RPBE), the mean absolute error was 0.41 eV (46% of the mean size) in rev-vdW-DF2, 0.50 (55%) in r²SCAN+rVV10, 0.35 (39%) in optB88-vdW and 0.16 (18%) in RPBE. On average rev-vdW-DF2 put the 7 from the gas 0.56 eV (77%) too low, the 5 splittings on the surface 0.29 eV (31%) too low and the 3 recombinations 0.28 eV (22%) too high. In rev-vdW-DF2, 29 differences between them of over 0.2 eV (0.87 on average) were 58% off, and 86% had the right sign. So rev-vdW-DF2 missed our pass mark (0.2 eV and 25%, with differences under 50% off and 85% right in sign). RPBE met it. Trends between faces are barely tested. No measured case had a halogen, a precursor or a large ligand, or was on Mo or a silicide.", "In all 26 whole reactions that were checked against tabulated enthalpies (of metal halides, carbonyls and RuO₄), all four methods put the way from the gaseous precursor to the film too far uphill, by a mean 1.6 to 1.9 eV a molecule (47% to 57% of the mean size). Their spread doesn't show this error, and how it's shared among the steps is unknown.", "That check is of clean faces. Among spectators only two values were checked, water's binding among O on Ru and CO's barrier to burning among O on Rh (with 0.44 of a layer, against the measured 0.5), and the mean absolute error was 0.18 eV (20% of the mean size) in rev-vdW-DF2, 0.33 (37%) in r²SCAN+rVV10, 0.18 (21%) in optB88-vdW and 0.27 (30%) in RPBE. These are too few for a pass.", "A lower arrangement may exist. A fragment that is no step's reactant has seldom had such a start.", "Of 161 random states and tops on covered faces, a search twice as long from another seed found one lower by over 0.1 eV for 29 (18%), by 1.12 eV at most, and only a higher one for 25. It found one for 1 of the 2 that had none.", "In 14 random cases with no spin in the narrower cells, VASP's r²SCAN+rVV10 gave the saddles' heights over their two ends within 0.008 eV of this program's on average (1.0% of their mean size), and 0.04 eV at worst."], "outcome": "The top is a saddle that was converged on DFT's forces, with a negative curvature along its mode. DFT relaxations from its two sides gave the structures before and after it. Those could stop at 0.05 eV/Å, so either may be a shelf and no true minimum.", "top_above_the_reactants_eV": {"covered": {"r²SCAN+rVV10": 0.33, "optB88-vdW": 0.45, "RPBE": 0.54}, "clean": {"rev-vdW-DF2": 0.28, "r²SCAN+rVV10": 0.33, "optB88-vdW": 0.28, "RPBE": 0.26}}, "top_above_the_free_molecule_eV": {"covered": {"r²SCAN+rVV10": -1.43, "optB88-vdW": -1.53, "RPBE": 0.04, "signs": "differ, but only by RPBE's"}, "clean": {"rev-vdW-DF2": -1.55, "r²SCAN+rVV10": -1.47, "optB88-vdW": -1.64, "RPBE": -0.87}}, "rise_of_the_top_from_the_clean_face_eV": {"r²SCAN+rVV10": 0.04, "optB88-vdW": 0.11, "RPBE": 0.91, "signs": "agree"}, "entrance": "PET-MAD pressed the molecule through the layer onto the slab and lifted it off in several ways, and DFT relaxed only the highest point of the lowest one or two, with the height of its centre held and springs that keep its bonds from stretching far, which can raise it. A point whose layer then moved by over 0.8 Å is passed over, so the easiest way in may be lower. It lay 6.1 Å from the slab, and at -0.30 eV against the free molecule in rev-vdW-DF2. So no clear barrier over the gas was seen, but the potential may hide one further in. The layer moved by up to 0.8 Å in that relaxation, so a point further in may lie higher.", "rates": {"about": "By transition-state theory, at kT/h over the highest in free energy of the top and the two sides, with no tunnelling, diffusion or count of equivalent paths. Where two fragments meet, a constant is per site, and is to be multiplied by both coverages. The adsorbate's atoms vibrate harmonically on a rigid slab, with imaginary modes and those under 50 cm⁻¹ raised to that, which understates the entropy of what is loosely bound. They leave out the layer's own vibrations and the entropy of its arrangements. The products apart have no energy here, so no rise to them is counted.", "°C": [200, 300, 400], "forward": {"rev-vdW-DF2_zero_point_change_to_the_top_eV": 0.0, "rev-vdW-DF2_prefactor_over_the_top_at_300_°C_per_s": "1.1e+12", "log10_rate_constant_per_s": {"rev-vdW-DF2": [7.5, 8.3, 8.8], "r²SCAN+rVV10": [8.5, 9.1, 9.6], "optB88-vdW": [7.3, 8.1, 8.7], "RPBE": [6.2, 7.2, 8.0], "range": [2.3, 1.9, 1.6], "range_without_RPBE": [1.2, 1.0, 0.9]}}, "from_the_gas": {"about": "Of an ideal gas that is trapped at every collision, and then either leaves or takes this step, on 15 sites a nm². It assumes a free way to where the path begins, which may be a ready hole in the layer, so the real chance may be orders of magnitude lower.", "collisions_per_site_and_s_at_10_Pa": [7000.0, 6400.0, 5900.0], "log10_chance_per_collision_if_the_way_in_is_free": {"rev-vdW-DF2": [0.0, 0.0, 0.0], "r²SCAN+rVV10": [0.0, 0.0, 0.0], "optB88-vdW": [0.0, 0.0, 0.0], "RPBE": [-5.9, -5.6, -5.4], "range": [5.9, 5.6, 5.4], "range_without_RPBE": [0.0, 0.0, 0.0]}}}, "in_rev-vdW-DF2": {"apart": {"AlCl3*": "Al to 1 Al; Cl to 1 Al (×2)"}, "along_the_path": {"before": {"eV_against_the_top_on_the_structures_mesh": -0.15, "parting_Al1–Cl4_Å": 2.35, "bonded": "Al to 3 Al and 1 Cu; Cl to 1 Al (×2); Al to a spectator's O"}, "top": {"eV_against_the_top_on_the_structures_mesh": 0.0, "parting_Al1–Cl4_Å": 3.12, "bonded": "Al to 2 Al and 1 Cu; Cl to 1 Al (×2); Al to a spectator's O"}, "after": {"eV_against_the_top_on_the_structures_mesh": -0.12, "parting_Al1–Cl4_Å": 3.85, "bonded": "Al to 2 Al; Cl to 1 Al (×2); Al to a spectator's O"}}, "at_the_top": {"bonds_to_the_slab_Å": {"Al1–Cu(s)": [2.71], "Al1–Al(s)": [2.77, 2.9], "Cl2–Al(s)": [2.46], "Cl4–Al(s)": [2.24]}, "own_bonds_Å": {"Al1–Cl2": 2.29, "Al1–Cl3": 2.18}, "bader_charge_e": -0.66, "bader_charges_e": {"Al1": 1.85, "Cl2": -0.88, "Cl3": -0.81, "Cl4": -0.82}, "work_function_eV": {"the_layer_alone": 3.61, "with_it": 3.62}, "wavenumbers_cm-1": "11 52 76 112 141 146 176 203 238 267 392 423", "to_the_nearest_spectators_Å": ["Al1–O(l) 1.88", "Cl4–C(l) 3.01", "Cl2–C(l) 3.24"]}}, "notes": ["Some of the clean face's values are from a cell of another width."], "doubts": ["Some of these results are doubtful; see the notes after them."], "notes_on_the_results": {"doubts": ["AlCl3*, with the layer, moves an atom of the slab by about 1.09 Å, so it doesn't simply lie on the face as that was cut.", "On a rigid slab the saddle has no imaginary mode, so its lowest one is left out of the rates.", "The top, with the layer, moves an atom of the slab by about 1.09 Å, so it doesn't simply lie on the face as that was cut."]}, "run_times": ["a search for a fragment's layers with the learned potential PET-MAD (250 atoms): 6,349 s on 16 vCPUs (AMD EPYC).", "anneals by molecular dynamics, and relaxations with a learned potential, and not DFT (166 atoms): 135 s on one shared H100.", "relaxations with a learned potential, and not DFT (166 atoms): 4 s on one shared H100.", "rev-vdW-DF2 relaxation of a slab in our DFT code, 5 runs (166 atoms): 133 to 448 s each on 16 vCPUs (AMD EPYC).", "rev-vdW-DF2 single point on a slab in our DFT code, with a search for lower electronic states, 4 runs (166 to 170 atoms): 58 to 511 s each on 16 vCPUs (AMD EPYC).", "a search for a fragment's poses with the learned potential PET-MAD (114 atoms): 880 s on 16 vCPUs (Intel Xeon).", "a search for a step's saddles with the learned potential PET-MAD, 2 runs (114 to 170 atoms): 803 to 2,700 s each on 16 vCPUs (Intel Xeon).", "a search for a fragment's poses among spectators with the learned potential PET-MAD (170 atoms): 3,058 s on 16 vCPUs (Intel Xeon).", "rev-vdW-DF2 search for a saddle and its ends in our DFT code, with the learned potential PET-MAD choosing the steps (170 atoms): 1,115 s on 16 vCPUs (AMD EPYC).", "r²SCAN+rVV10 single point on a slab in our DFT code, with a search for lower electronic states, 2 runs (166 to 170 atoms): 309 to 473 s each on 16 vCPUs (AMD EPYC, Intel Xeon).", "optB88-vdW single point on a slab in our DFT code, with a search for lower electronic states, 2 runs (166 to 170 atoms): 130 to 160 s each on 16 vCPUs (AMD EPYC, Intel Xeon).", "RPBE single point on a slab in our DFT code, with a search for lower electronic states, 2 runs (166 to 170 atoms): 101 to 102 s each on 16 vCPUs (AMD EPYC).", "rev-vdW-DF2 force constants of an adsorbate by finite differences in our DFT code (170 atoms): 837 s on 16 vCPUs (AMD EPYC)."]}